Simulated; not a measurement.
{"property": "core-level binding energies and their shifts (XPS)", "surface": "Si(100)-(2×1), with one H on each dimer atom", "species": "ZrCl4 (zirconium tetrachloride), adsorbed whole. Its Zr is bonded to 1 H of the surface.", "structure_from": "r²SCAN+rVV10 in our DFT code relaxed it, after a search with a learned potential. It's the lowest structure found in which the adsorbate stays whole, and its reactions, which may lead lower, weren't searched for. In that functional it lies at -0.47 eV from the clean slab and the free adsorbate.", "series": ["Core levels after adsorption of compounds of Zr on Si(100)-(2×1), with one H on each dimer atom, changing the ligands", "Core levels after adsorption of the compounds MCl4 on Si(100)-(2×1), with one H on each dimer atom, changing the central atom M", "Core levels after adsorption of ZrCl4 on H-ended (100) faces, changing the semiconductor", "Core levels after adsorption of ZrCl4 on H-ended Si, changing the face", "Core levels after adsorption of ZrCl4 on the metals, nitrides and oxides that meet in selective deposition, changing the surface", "Core levels after adsorption of ZrCl4 on Si(100), changing how the surface is ended"], "slab": "The slab was cut from the bulk crystal, with 7 atomic layers and an H-capped back. The lowest 2 layers and their H are held. Here its cell has 56 Si, 24 H, Zr and 4 Cl in all, on 1.18 nm², which makes 0.85 of the added species per nm². This is the flat monohydride, whereas a wafer that was last cleaned in HF is rougher and richer in H.", "definition": "A binding energy is the energy that takes one electron out of that atom's core shell, with the other electrons relaxed and the nuclei held, as in the main line of an X-ray photoelectron spectrum (XPS). It counts from the clean face's vacuum level, with the substrate's own lines held where they are on the clean face, as spectra are aligned in practice. A measured spectrum counts from the sample's Fermi level, and so lies several eV lower, so it's the distances between the lines here, the substrate's included, that compare with one. A shift is this line less the other, so that a positive one is a higher binding energy. Its initial-state part is the change in the depth of the shell's Kohn–Sham level without a hole, and its final-state part is the rest, which is negative where the hole is better screened. Satellites, multiplets and vibrations are left out.", "method": "Plane-wave PAW DFT in VASP 6.6.1, in r²SCAN, HSE06 and PBEsol, all on that one structure, with a cutoff of 450 eV, real-space projectors, Gaussian smearing of 0.05 eV, a shifted 2×2 mesh, and the Coulomb kernel cut off across the vacuum. The PAW files are Si_GW, H, Zr_sv and Cl_GW. Each energy is the difference of two self-consistent total energies, with and without the hole (ΔSCF). The hole is spherical and has no spin, and the rest of the core is frozen. The runs have no spin. The electron leaves the slab. Our own classical correction turns the thin slab, with a hole in every cell, into a thick solid with one hole. It treats the hole as a charge in a layered dielectric (after Komsa and Pasquarello, Phys. Rev. Lett. 110, 095505, 2013), whose permittivity is the slab's own answer to a field in r²SCAN. With a hole the bands' fillings are held, with few or no empty bands, so VASP's warnings of too few bands and of their order are expected. The energy is minimised until a step gains under 3 meV, or for at most 16 steps (twice, if those still gain over 30), in PBEsol from the ground state's orbitals, and then in each other functional from the last one's. That aims at the state which grows out of the ground state, though where the hole pulls an empty level down, electrons can drift into it. HSE06 took one point of that mesh, plus r²SCAN's change from there to the whole mesh. Charges are Bader's, from critic2, and count the hole's own. They're only a rough guide to a shift, since a hole makes its atom's basin swell, and the border between two atoms of one element moves easily. So a species' gain of Bader electrons overstates what the hole draws from the slab, most of all where its atom is bonded to the surface. A bond here is a distance within about 0.4 Å of the sum of two covalent radii.", "scale": "The calculation gives only differences, so each functional is made to match one measured line of each element, which no shift depends on: Zr 3d5/2 at 178.8 eV from the Fermi level in zirconium (as given by the X-Ray Data Booklet), with HSE06 made to match r²SCAN on ZrCl4 gas instead; Cl 2p3/2 at 207.39 eV in HCl gas (as given by Beach, 1985); Si 2p3/2 at 107.1 eV in SiH4 gas (our estimate from the 107.3 eV that Ozaki et al., 2016 give for Si 2p, which we take for the doublet's centre). ", "known_errors": "Our lab check was on bare and ended faces of Si, Ge, diamond and SiC, small organic molecules on Si and Ge, and bare III–V faces. r²SCAN missed 31 measured shifts between two lines of one element in one sample by 0.12 eV on average, or 25% of their mean size (HSE06 by 0.12 eV and PBEsol by 0.14 eV), and by 0.6 at most, and had the right sign in 24 of the 25 of 0.2 eV or more. It missed 6 distances between lines of unlike elements by 0.17 eV on average, or 0.06% (HSE06 by 0.16 eV and PBEsol by 0.24 eV), and by 0.3 at most. In a change of those from one species or surface to another it missed by 0.23 eV, or 25% of the changes' mean size. That met our own marks. It had no case like this one, with such a species on this sort of substrate, so these values' errors may be larger. A transition metal's own line in a compound is less sure: r²SCAN missed 6 measured shifts of Ti, Cr, Fe and Co between gases by 0.45 eV on average, or 18% (HSE06 by 0.30 eV). The scale of Zr is set in a metallic crystal, and carries over to other materials less well. On such scales r²SCAN's binding energies of gases were off from measurements by -0.1 to +0.1 eV for Sn, -1.2 to -0.3 eV for Ti, -1.1 to -0.3 eV for Cr, +0.3 to +0.4 eV for Fe and +0.2 to +0.9 eV for Co (at most 0.3%), and no other element was tested. A distance between such a line and another element's has that error too, and shifts between like compounds should be surer. On the molecules by which we chose the PAW files, r²SCAN's shifts differed on average from those of all-electron PySCF, whose whole core relaxes, by 0.05 eV for Zr (2%; 4 molecules; 0.05 eV in the final-state part alone), 0.09 eV for Cl (3%; 7 molecules; 0.03 eV in the final-state part alone) and 0.18 eV for Si (7%; 6 molecules; 0.11 eV in the final-state part alone). In tests on a few insulators and semiconductors, a line moved by 0.03 eV on average and 0.16 at most with the holes twice as far apart, at the same coverage (21 holes, in PBEsol); by 0.03 eV on average and 0.10 at most with a thicker slab (9 holes, in PBEsol); by 0.01 eV on average and 0.08 at most with a finer k-mesh (15 holes, in PBEsol); by 0.03 eV on average and 0.13 at most with a cutoff of 600 eV and exact projectors (9 holes, in r²SCAN). No shift of a surface species from a free molecule was checked against measurements, and such a one also has the error of the face's vacuum level. The lines are for this coverage, and include the field of the species in the other cells. In three PBEsol tests outside metals, a quarter of the coverage moved a line by 0.14 to 0.37 eV, or 14 to 27% of the species' change to the vacuum level. A line also depends on its structure: bonds 0.02 Å shorter moved one molecule's Hf 4f by 0.22 eV.", "substrate": {"about": "Its own lines are of a hole on one atom near the clean slab's middle, which is only 4 Å under its outermost atoms, moved by their initial-state shifts to the mean of that element's atoms there.", "binding_energy_eV": {"Si 2p3/2": {"r²SCAN": 103.85, "HSE06": 103.91, "PBEsol": 103.99}}, "standard_deviation_of_those_atoms'_levels_in_r²SCAN_eV": {"Si": 0.17}, "electronic_permittivity_in_the_slab's_middle_in_r²SCAN": 11.2, "change_of_the_vacuum_level_from_the_clean_face's_in_r²SCAN_eV": 0.4}, "lines": [{"line": "Zr 3d5/2", "atom": "Zr1", "which_is": "Zr in ZrCl4, bonded to 4 Cl and H", "atoms_like_it_with_itself": 1, "bond_lengths_ang": {"Cl": [2.32, 2.34, 2.34, 2.34], "H": [2.34]}, "height_over_the_clean_face's_outermost_heavy_atom_ang": 3.3, "rerun": "So r²SCAN and HSE06 were run again from r²SCAN's own ground state, which stops sooner, with less of that transfer, and those are the values here. Where a transfer is real, the first value may be the better one. PBEsol's correction for the images takes the new dipole too. At first r²SCAN gave 187.18 eV.", "doubt": "Its energy was slow to settle, probably as electrons drifted into a level that the hole pulls down. So every functional's value may include some or all of that transfer, and a measured line may be split, or lie higher. ", "binding_energy_eV": {"r²SCAN": 187.5, "HSE06": 187.48, "PBEsol": 187.02}, "shifts": [{"from": "free ZrCl4's Zr bonded to 4 Cl", "eV": {"r²SCAN": -1.85, "HSE06": -1.87, "PBEsol": -1.93}, "initial-state_part_in_r²SCAN_eV": -0.32, "final-state_part_in_r²SCAN_eV": -1.53}], "in_r²SCAN": {"bader_charge_without_and_with_the_hole_e": [2.32, 2.21], "species'_gain_of_bader_electrons_with_the_hole": 0.22, "correction_for_the_hole's_images_already_included_eV": 3.1}}, {"line": "Cl 2p3/2", "atom": "Cl2", "which_is": "Cl in ZrCl4, bonded to Zr", "atoms_like_it_with_itself": 4, "bond_lengths_ang": {"Zr": [2.34]}, "height_over_the_clean_face's_outermost_heavy_atom_ang": 4.0, "binding_energy_eV": {"r²SCAN": 204.25, "HSE06": 204.26, "PBEsol": 204.22}, "shifts": [{"from": "free ZrCl4's Cl bonded to Zr", "eV": {"r²SCAN": -1.75, "HSE06": -1.76, "PBEsol": -1.79}, "initial-state_part_in_r²SCAN_eV": -0.46, "final-state_part_in_r²SCAN_eV": -1.29}], "in_r²SCAN": {"bader_charge_without_and_with_the_hole_e": [-0.59, 0.09], "species'_gain_of_bader_electrons_with_the_hole": 0.14, "range_of_the_like_atoms'_initial-state_shifts_from_this_one_eV": [-0.04, 0.09], "correction_for_the_hole's_images_already_included_eV": 3.24}}], "agreement_of_the_functionals": {"shifts_whose_sign_they_agree_on": 2, "shifts_whose_sign_they_disagree_on": 0, "their_mean_span": "0.06 eV, or 3% of the shifts' mean size"}, "structure": {"about": "In Å, with z along the outward normal. The atoms with lines are numbered, and the rest of the species and the slab's nearest atoms follow.", "cell_ang": [[10.872, 0.0, 0.0], [0.0, 10.872, 0.0], [0.0, 0.0, 25.0]], "atoms": ["Zr1 0.00 0.00 0.00", "Cl2 1.57 -1.56 0.74", "H 0.93 -0.93 -1.94", "Cl 0.87 1.89 -1.07", "Cl -0.86 0.87 1.98", "Cl -1.90 -0.88 -1.06", "Si 1.29 -1.30 -3.36", "H 3.68 1.83 -1.89", "H -1.83 -3.68 -1.89", "H 0.64 4.83 -1.89", "H -4.83 -0.65 -1.89", "H -2.14 2.13 -1.88", "Si 2.21 0.53 -4.51", "Si -0.54 -2.22 -4.51", "Si 2.99 -3.00 -3.30", "H 3.34 -3.35 -1.89"]}, "run_times": ["the ground state of a slab in VASP, in PBEsol and then r²SCAN, with its answer to a field (85 atoms): 1,501 s on 16 vCPUs (Intel Xeon).", "the ground state of a slab in VASP, in PBEsol and then r²SCAN and then HSE06 (85 atoms): 443 s on 16 vCPUs (AMD EPYC).", "a core hole of a slab in VASP, in PBEsol and then r²SCAN, 2 runs (85 atoms): 341 to 412 s each on 16 vCPUs (AMD EPYC, Intel Xeon).", "a core hole of a slab in VASP, in PBEsol and then r²SCAN and then HSE06, 2 runs (85 atoms): 341 to 865 s each on 16 vCPUs (AMD EPYC, Intel Xeon).", "a core hole of a slab in VASP, in r²SCAN (85 atoms): 235 s on 16 vCPUs (AMD EPYC).", "a core hole of a slab in VASP, in r²SCAN and then HSE06 (85 atoms): 839 s on 16 vCPUs (AMD EPYC)."]}